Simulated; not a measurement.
{"formula": "YHgIn2", "space_group": "P4/mmm", "property": "electric field gradients and quadrupole couplings", "method": {"name": "r²SCAN", "program": "dft", "known_error": "These runs use's own PAW data, which differ from the ground state's."}, "notes": ["The gradients are for atoms at rest. Vzz is the tensor's principal value of largest size. A coupling is the size of eQVzz/h, for the isotope's tabulated quadrupole moment Q (Stone, IAEA, INDC(NDS)-0833, 2021).", "Spin–orbit coupling is left out, which can move the gradients at and beside Hg and In. In our tests it moved some heavy elements' by next to nothing, and Bi's in Bi₂Se₃ by over half.", "We haven't compared a gradient at Hg with measurement, so the known error doesn't cover it."], "caution": "Some of these results are doubtful; see the notes after them.", "structure": {"cell": {"a": 4.589, "c": 4.556}, "sites": [["Y", "1a", 0, 0, 0], ["Hg", "1c", 0.5, 0.5, 0], ["In", "2e", 0, 0.5, 0.5]], "relaxed_in": "r²SCAN", "starting_structure": "a calculated one from the Alexandria database"}, "values": {"sites": {"Y": {"Vzz_1e21_V_per_m2": 0.29, "asymmetry": 0.0}, "Hg": {"Vzz_1e21_V_per_m2": 14.3, "asymmetry": 0.0, "Vzz_axis": "along c", "isotope": "201Hg", "quadrupole_coupling_size_MHz": 134, "highest_NQR_line_MHz": 67.0}, "In": {"Vzz_1e21_V_per_m2": 13.2, "asymmetry": 0.24, "isotope": "115In", "quadrupole_coupling_size_MHz": 246, "highest_NQR_line_MHz": 40.8}}}, "ground_state": {"method": "r²SCAN", "program": "dft", "energy_above_hull_meV_per_atom": 0, "magnetic_order": "none"}, "notes_on_the_results": {"notes": ["At Y and In, a coarser mesh of k-points may change the gradient by up to a quarter, or by 0.04 × 10²¹ V/m² where it is small."]}, "run_times": {"this_property": ["r²SCAN single point with electric field gradients (4 atoms, 10,368 k-points): 51 s on 4 vCPUs (Intel Xeon).", "r²SCAN single point with electric field gradients on a coarser k-mesh as a check (4 atoms, 3,888 k-points): 25 s on 4 vCPUs (Intel Xeon).", "Together these used 5.1 vCPU-minutes."]}}